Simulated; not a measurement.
{"formula": "Ag3Sn2Si3P6", "space_group": "I-43m", "property": "relaxed structure and formation energy", "method": {"name": "r²SCAN", "program": "dft", "known_error": "On compounds other than oxides and halides in our tests, it missed measured formation enthalpies by 0.06 eV per atom and volumes by 1.6% on average. Its competing phases and elements may have used any of our builds. Put on one zero, their energies agreed within 0.13 meV per atom in nine of ten, but about one magnetic run in fifty ended in another state."}, "notes": ["A learned potential took the relaxation's first steps, and DFT finished it. No distortion of lower symmetry was looked for, except any that an order of spins or orbitals brings, so the crystal may be unstable against one.", "The values with spin–orbit coupling rest on a further run, with no atom moved. All the others leave it out.", "The hull is built from a list of measured and predicted phases of these elements, in the same method. Most of those were relaxed by a learned potential and then loosely by DFT, which in a few left the potential's cell as it was.", "In our tests the cohesive energies of 22 transition metals missed by 0.4 eV per atom on average, and a compound carries its elements' errors in proportion.", "Our list of phases has no other structure of this formula, so none was compared."], "caution": "Some of these results are doubtful; see the notes after them.", "values": {"formation_energy_eV_per_atom": -0.167, "energy_above_hull_meV_per_atom": 0, "cohesive_energy_eV_per_atom": 3.7, "band_gap_eV": 0.36, "gap_is_direct": false, "least_direct_gap_eV": 0.4, "density_g_per_cm3": 4.9, "volume_Å3_per_atom": 20.13, "magnetic_order": "none", "formation_energy_with_spin_orbit_eV_per_atom": -0.165, "band_gap_with_spin_orbit_eV": 0.35, "least_direct_gap_with_spin_orbit_eV": 0.4, "dimensions_of_bonding": 3, "is_polar": false, "nearest_neighbours_Å": {"Si–P": 2.26, "Ag–P": 2.61, "Sn–P": 2.62}, "neighbours": {"Ag": "2 P at 2.61 Å (90° apart), 4 Ag at 2.89 Å and 2 Sn at 3.02 Å", "Sn": "3 P at 2.62 Å and 3 Ag at 3.02 Å", "Si": "4 P at 2.26 Å [SiP₄ tetrahedron]", "P": "2 Si at 2.26 Å (109° apart), 1 Ag at 2.61 Å and 1 Sn at 2.62 Å"}, "shortest_distances_of_other_pairs_Å": {"Si–Si": 3.68, "Sn–Si": 3.77}, "lowest_mixture_of_other_formulas": [{"formula": "AgSi2P3", "space_group": "Imm2", "share_of_atoms": 0.5, "formation_energy_eV_per_atom": -0.157, "structure_is_from": "our own calculations"}, {"formula": "Ag2SiP2", "space_group": "I-42d", "share_of_atoms": 0.238, "formation_energy_eV_per_atom": -0.116, "structure_is_from": "the Materials Project"}, {"formula": "Ag3SnP7", "space_group": "P2_1/m", "share_of_atoms": 0.131, "formation_energy_eV_per_atom": -0.088, "structure_is_from": "the Materials Project"}, {"formula": "Sn", "share_of_atoms": 0.131}], "energy_above_that_mixture_meV_per_atom": -49}, "measured": ["Measured at an unlisted temperature: a = 10.315 Å (Solid Compound of Transition Elements, Int. Conference Stuttgart 1979, page 101, 1979; COD 1510030). The relaxed volume is 2.7% larger. In the measured cell, the relaxed fractional coordinates put every atom within 0.03 Å of its measured place.", "Measured: volume 19.60 Å³/atom (diffraction)."], "structure": {"cell": {"a": 10.407}, "sites": [["Ag", "12e", 0.1966, 0, 0], ["Sn", "8c", 0.2053, 0.2053, 0.2053], ["Si", "12d", 0.25, 0.5, 0], ["P", "24g", 0.1257, 0.1257, 0.6266]], "relaxed_in": "r²SCAN", "before_relaxation": {"source": "a measured one from the Crystallography Open Database", "space_group": "I-43m", "cell": {"a": 10.315}, "sites": [["Ag", "12e", 0.1981, 0, 0], ["Sn", "8c", 0.204, 0.204, 0.204], ["Si", "12d", 0.25, 0.5, 0], ["P", "24g", 0.1263, 0.1263, 0.6284]]}}, "notes_on_the_results": {"notes": ["With a gap as narrow as this crystal's, r²SCAN can put the wrong valley lowest, as it does in Ge.", "Through its 3 P, Sn shares corners with 6 Si. Through its 4 P, Si shares corners with 4 Sn and 4 Si (Si–P–Si 109°). That count leaves out Ag.", "The formation energy is relative to fcc Ag, grey Sn, diamond Si and black P (measured enthalpies usually start from red P or else from white P, which lies higher).", "The relaxed crystal is itself among the listed phases, one from the Materials Project, and the Materials Project or the COD lists a sample in its space group.", "No moments survive from a start with parallel spins.", "The band gap is indirect, from a point near k = (0.71, 0.24, 0.24) to a point near k = (0.71, 0, 0). At their nearest, the two edges' k-points lie 0.20 Å⁻¹ apart. The least direct gap lies at a point near k = (0.67, 0, 0). Here k is in the reciprocal axes of the conventional cell.", "In r²SCAN, a gap as narrow as this crystal's is often half the real one, or less."]}, "run_times": {"relaxation_and_ground_state": ["r²SCAN single point, 3 runs (28 atoms): from 15 s (3×3×3 k-mesh) to 49 s (3×3×3 k-mesh, spin-polarised) on 4 vCPUs (AMD EPYC), summing to 91 s.", "r²SCAN relaxation (28 atoms, 32 k-points, 6 steps): 9 s on 16 vCPUs (AMD EPYC).", "r²SCAN single point with band energies, 3 runs (28 atoms, 4×4×4 k-mesh): from 12 s (bands at 19 k-points) to 19 s (bands at 20 k-points) on 16 vCPUs (AMD EPYC), summing to 49 s.", "r²SCAN+SOC single point with band energies, 2 runs (28 atoms, 3×3×3 k-mesh, bands at 8 k-points): 24 to 30 s each on 16 vCPUs (AMD EPYC).", "Together these used 36 vCPU-minutes."]}}